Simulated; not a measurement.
{"formula": "NdPd2O4", "space_group": "I4_1/a", "property": "band gap", "method": {"name": "HSE06, without phonons or spin–orbit coupling", "program": "our DFT code", "known_error": "In our tests HSE06 closed several narrow gaps, of up to 0.3 eV, and an optical one of 0.75 eV. A zero can also be false where the real crystal has a lower symmetry."}, "notes": ["The calculation keeps the crystal's symmetry, so it could miss a gap that needs orbitals or charges to order, or atoms to pair.", "The remaining notes are on the crystal's structure and ground state.", "Nd is calculated as trivalent, with its 4f electrons held in the core, so their moment and levels are left out. Its PAW file is pslibrary's, regenerated with an added f projector that was set by agreement with VASP."], "values": {"band_gap_eV": 0.0}, "structure": {"origin_choice": 2, "cell": {"a": 5.87, "c": 10.19}, "sites": [["Nd", "4a", 0, 0.25, 0.125], ["Pd", "8d", 0, 0, 0.5], ["O", "16f", 0.1496, 0.0492, 0.3243]], "relaxed_in": "r²SCAN", "starting_structure": "a calculated one from the Materials Project"}, "ground_state": {"method": "r²SCAN", "program": "our DFT code", "energy_above_hull_meV_per_atom": 0, "band_gap_eV": 0.0, "magnetic_order_without_4f_moments": "none"}, "run_times": {"this_property": ["Our DFT code, HSE06 single point with band energies (14 atoms, 5×5×5 k-mesh, bands at 8 k-points): 3.1 min on 16 vCPUs (AMD EPYC).", "Our DFT code, HSE06 single point (14 atoms, 5×5×5 k-mesh): 53 s on 16 vCPUs (AMD EPYC).", "Together these used 65 vCPU-minutes."]}}